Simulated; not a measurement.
{"formula": "CsCeTa2O7", "space_group": "P4/mmm", "property": "Bader charges", "method": {"name": "r²SCAN+U (U = 1 eV on Ce), with Bader's analysis of the density", "program": "our DFT code", "known_error": "In our tests on over 100 crystals, our DFT code's and VASP's mean charges of an element differed by 0.01 e in the median, and by about 0.3 e at most, in perchlorates, where our DFT code's match a calculation with all the electrons."}, "notes": ["Sites are numbered by element in the order of the structure's list, and are given only where an element's atoms differ by 0.05 e or more.", "A Bader charge is not an oxidation state: in a salt it's usually smaller, and in an alloy it also counts how the atoms share the space.", "Our own script averages the atoms' charges, and gives any maximum of the density on a bond between two like atoms of a non-metal or metalloid to those atoms.", "The values leave out spin–orbit coupling.", "The remaining notes are on the crystal's structure and ground state.", "In our tests on UO₂, CeO₂ and CeF₃, the gap in r²SCAN+U was about 1 to 3 eV too narrow (against the measured gaps in Chen and Kaltsoyannis, J. Phys. Chem. C 126, 11426, 2022; Lukens et al., Chemical Science, 2023; and Itoh et al., Journal of Luminescence, 2009).", "r²SCAN+U can choose the wrong magnetic order, or give one to a crystal that really has none."], "structure": {"cell": {"a": 3.892, "c": 11.38}, "sites": [["Cs", "1a", 0, 0, 0], ["Ce", "1b", 0, 0, 0.5], ["Ta", "2h", 0.5, 0.5, 0.3028], ["O", "1d", 0.5, 0.5, 0.5], ["O", "2h", 0.5, 0.5, 0.1461], ["O", "4i", 0, 0.5, 0.34]], "relaxed_in": "r²SCAN+U (U = 1 eV on Ce)", "starting_structure": "a calculated one, made by putting other elements into a structure from the Materials Project or the Crystallography Open Database and relaxing it with the learned potential PET-OMat"}, "values": {"mean_charges_e": {"Cs": 0.9, "Ce": 2.19, "Ta": 2.98, "O": -1.29}, "charges_of_unlike_sites_e": {"O1": -1.4, "O2": -1.17, "O3": -1.33}, "mean_basin_volumes_Å3": {"Cs": 34.4, "Ce": 16.8, "Ta": 9.4, "O": 14.6}}, "ground_state": {"method": "r²SCAN+U", "program": "our DFT code", "energy_above_hull_meV_per_atom": 15, "magnetic_order": "antiferromagnetic"}, "run_times": {"this_property": ["Our DFT code, r²SCAN+U single point with Bader charges (22 atoms, 128 k-points, spin-polarised): 44 s on 16 vCPUs (Intel Xeon)."]}}